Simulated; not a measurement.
{"formula": "Ba4Ga4SnSe12", "space_group": "P-42_1c", "property": "the gap and the moments in HISS, a hybrid with two range separations", "method": {"name": "a middle-range hybrid, starting from the crystal as relaxed in r²SCAN+rVV10", "program": "dft", "run_in": "HISS", "in_general": "HISS has exact exchange only at middle range (Lucero et al., 2012). Spin–orbit coupling and zero-point motion are left out. Allowing for those, in our tests it usually beat HSE06 in main-group semiconductors above 1.5 eV (tetrahedral ones mostly within 0.3), copper and silver halides, and wide-gap ionic crystals, though there it stays too narrow. Narrower gaps were too wide, and transition-metal oxides' by up to 3 eV. The DFT code gives the levels and the moments, and our own scripts find the band edges among them.", "caveats": ["The authors of HISS fitted its three parameters partly to the band gaps of a small set of solids, and this crystal may have been among them."]}, "notes": ["The DFT code calculated the crystal as relaxed in r²SCAN+rVV10, with no atom moved, in HISS, which has exact exchange only at middle range, on PBE: at most 36%, where two electrons are 0.8 Å apart, and none where they meet or are far apart."], "values": {"band_gap_by_HISS_in_eV": 2.82, "excess_of_the_least_direct_gap_over_the_band_gap_by_HISS_in_eV": 0}, "structure": {"cell": {"a": 13.663, "c": 6.487}, "sites": [["Ba", "8e", 0.0207, 0.3062, 0.4534], ["Ga", "8e", 0.1431, 0.7556, 0.9477], ["Sn", "2a", 0, 0, 0], ["Se", "8e", 0.0138, 0.6417, 0.9559], ["Se", "8e", 0.0919, 0.8947, 0.7422], ["Se", "8e", 0.1961, 0.794, 0.2924]], "relaxed_in": "r²SCAN+rVV10", "starting_structure": "a measured one from the Crystallography Open Database"}, "notes_on_the_results": {"notes": ["Band gap (HISS): 2.82 eV, direct, at Γ. r²SCAN+rVV10's own gap is 1.93 eV, and direct."]}, "run_times": {"this_calculation": ["HISS single point with band energies (42 atoms, 4 k-points, bands at 6 k-points): 6.6 min on 32 vCPUs (AMD EPYC)."]}}